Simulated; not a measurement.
{"material": "YGe on BeTe(001)", "family": "metallic compounds on III–V and II–VI semiconductors", "design": {"semiconductor": "BeTe", "face": "(001)", "contact": "YGe"}, "name": "YGe on BeTe(001)", "semiconductor": "BeTe", "semiconductor_face": "(001)", "contact": "YGe", "contact_structure": "CrB type", "contact_space_group": "Cmcm", "spin": "none, so any magnetic order is left out", "terminating_element": null, "segregated_element": null, "method": "Periodic cells of alternating semiconductor and contact, each with two interfaces and its own orientation of the contact, which takes the strain. The learned potential PET-MAD chose each cell's endings and arrangement. Our DFT code then relaxed all but the semiconductor's middle in r²SCAN (PAW, 480 eV). A barrier joins r²SCAN's Fermi level to the bulk's HSE06 band edges through the electrostatic potential in that middle, with spin–orbit coupling in the valence edge. It and the interface energy are means of the cell's two interfaces. The interface energy is against the bulk semiconductor and the strained contact, whose strain energy is the learned potential's, at the chemical potentials given, which are in the middle of any range that is left free, and against the pure element for any added atoms. That with no reservoir has each cell at the potentials that favour it least, of those that the two crystals allow. A relaxation has settled once its forces are under 0.12 eV/Å and the next step promises under 0.03 eV, or once they are under 0.35 eV/Å and two steps have gained under 0.03 eV.", "check_against_measurements": {"summary": "This method failed its comparison with measurements on such contacts. Against 47 published barriers of cleanly laid contacts on III–V crystals, nearly all pure metals and two on an antimony-covered face, it was 0.30 eV off (root mean square), and 0.19 eV too low on average. The difference between two contacts on one crystal was 0.22 eV off, which is worse than the 0.17 eV of predicting none, though the difference between two semiconductors under one metal did beat that. These compounds, the ordered alloys and interface energies are unchecked. So these values are this method's, and aren't known to be a real contact's.", "properties": {}}, "notes": ["every interface is clean and at 0 K; the search lets the outer 3 to 4 Å of each crystal mix, which for a reactive metal can take up most or all of the contact, as that may be only 11 Å thick", "the search is short and can miss the lowest arrangement, and the barriers have no image lowering or band bending", "the k-mesh is shifted to leave out the zone's centre, so states at a band's very edge aren't sampled; a negative barrier means that the Fermi level lies in the band, and its size is rough", "VASP supplied the band edges' small steps from the k-mesh to the true extrema, and the spin–orbit shift", "the comparison with measurements above has no II–VI crystal; in a separate one, electron barriers on ZnS, ZnTe and CdTe were nearly 0.4 eV too low"], "caution": "Some of these results are doubtful; see the notes after them.", "electron_barrier_eV": 1.33, "hole_barrier_eV": 1.08, "hse06_band_gap_eV": 2.41, "interface_energy_J_per_m2": -0.16, "interface_energy_with_no_reservoir_J_per_m2": 0.61, "values_are": "means over the cells", "cells_without_a_result": 0, "barrier_standard_error_eV": 0.3, "barrier_standard_error_is": "from these cells' scatter", "chemical_potentials_against_the_elements_eV": {"Be": -0.47, "Te": -0.47, "Y": -1.0, "Ge": -1.0}, "cells": [{"contact_face": "(130)", "contact_strains_percent": [1.2, -4.4], "area_angstrom2": 64.1, "formula": "Be32Ge16Te38Y21", "electron_barrier_eV": 1.08, "hole_barrier_eV": 1.33, "interface_energy_J_per_m2": -0.21, "rough_electron_barriers_at_the_semiconductors_upper_and_lower_faces_from_the_field_in_its_middle_eV": [0.75, 1.41], "k_mesh": [4, 4, 1], "largest_force_eV_per_angstrom": 0.107, "relaxation_settled": true, "thickest_mixed_layer_angstrom": 1.9, "contact_atoms": 37, "contact_atoms_over_3.6_angstrom_from_the_semiconductors": 21, "structure_from_the_learned_potential": {"lattice_angstrom": [[8.005, 0.0, 0.0], [0.0, 8.005, 0.0], [2.001, -2.886, 39.349]], "species": ["Ge", "Y", "Y", "Ge", "Ge", "Ge", "Te", "Y", "Y", "Y", "Y", "Te", "Te", "Te", "Te", "Be", "Be", "Be", "Be", "Te", "Te", "Te", "Te", "Be", "Be", "Be", "Be", "Te", "Te", "Te", "Te", "Be", "Be", "Be", "Be", "Te", "Te", "Te", "Te", "Be", "Be", "Be", "Be", "Te", "Te", "Te", "Te", "Be", "Be", "Be", "Be", "Te", "Te", "Te", "Te", "Be", "Be", "Be", "Be", "Te", "Te", "Te", "Te", "Be", "Be", "Be", "Be", "Te", "Te", "Te", "Te", "Be", "Be", "Be", "Be", "Te", "Te", "Te", "Te", "Y", "Y", "Y", "Te", "Y", "Y", "Ge", "Ge", "Ge", "Y", "Ge", "Y", "Y", "Y", "Ge", "Ge", "Ge", "Ge", "Y", "Y", "Y", "Y", "Ge", "Ge", "Ge", "Ge", "Y", "Y"], "cartesian_positions_angstrom": [[-0.006, 8.35, -17.764], [6.003, 2.373, -16.569], [1.984, 2.092, -16.548], [5.962, 6.115, -14.565], [3.929, 3.104, -14.793], [0.056, 3.067, -14.785], [1.986, 6.542, -14.784], [4.162, 0.311, -13.89], [7.816, 0.307, -13.854], [6.028, 3.881, -12.88], [2.002, 3.983, -12.857], [7.997, 6.076, -11.437], [4.005, 6.078, -11.456], [3.999, 1.974, -11.286], [8.008, 1.974, -11.27], [2.006, 6.013, -9.966], [5.997, 5.994, -9.972], [2.004, 2.008, -9.818], [5.999, 2.015, -9.813], [2.011, 7.983, -8.495], [2.01, 4.037, -8.499], [6.003, 7.981, -8.498], [5.994, 4.034, -8.482], [4.005, 7.998, -7.074], [0.003, 7.992, -7.081], [3.998, 4.016, -7.059], [8.006, 4.014, -7.072], [4.005, 6.01, -5.655], [4.01, 2.006, -5.674], [0.001, 6.003, -5.664], [-0.005, 2.0, -5.679], [6.004, 2.001, -4.245], [6.004, 6.004, -4.245], [2.001, 2.001, -4.245], [2.001, 6.004, -4.245], [6.004, 4.002, -2.83], [6.004, 8.005, -2.83], [2.001, 4.002, -2.83], [2.001, 8.005, -2.83], [0.0, 0.0, -1.415], [0.0, 4.002, -1.415], [4.002, 0.0, -1.415], [4.002, 4.002, -1.415], [0.0, 2.001, 0.0], [0.0, 6.004, 0.0], [4.002, 2.001, 0.0], [4.002, 6.004, 0.0], [2.001, 6.004, 1.415], [2.001, 2.001, 1.415], [6.004, 6.004, 1.415], [6.004, 2.001, 1.415], [2.001, 8.005, 2.83], [2.001, 4.002, 2.83], [6.004, 8.005, 2.83], [6.004, 4.002, 2.83], [4.002, 4.002, 4.245], [4.002, 0.0, 4.245], [8.005, 4.002, 4.245], [8.005, 0.0, 4.245], [4.003, 5.999, 5.663], [3.99, 2.002, 5.67], [-0.011, 6.002, 5.667], [0.004, 2.0, 5.684], [1.995, 6.01, 7.043], [5.991, 1.997, 7.062], [6.0, 5.992, 7.066], [2.003, 1.994, 7.089], [6.009, 7.994, 8.471], [1.992, 4.032, 8.492], [1.991, 7.97, 8.487], [6.006, 3.991, 8.513], [4.003, -0.021, 9.849], [-0.006, -0.011, 9.854], [3.991, 4.013, 9.9], [0.0, 3.984, 9.914], [3.935, 1.954, 11.283], [0.073, 1.929, 11.322], [7.89, 6.035, 11.398], [4.096, 6.042, 11.425], [1.982, 4.154, 12.423], [5.991, 3.635, 12.776], [2.091, 1.33, 13.91], [5.936, 0.942, 14.314], [7.831, 6.394, 14.513], [4.147, 6.372, 14.564], [3.804, 3.552, 14.784], [0.222, 3.557, 14.75], [1.974, 7.465, 16.058], [6.022, 4.207, 16.669], [6.001, 7.061, 16.704], [2.011, 4.367, 16.78], [7.929, 1.268, 17.027], [4.064, 1.261, 17.037], [4.01, 6.17, 17.831], [0.015, 6.216, 17.796], [2.032, 2.38, 19.024], [6.002, 2.396, 19.003], [2.011, 7.433, 19.514], [5.996, 7.428, 19.628], [4.048, 4.327, 20.084], [-0.018, 4.322, 19.957], [3.972, 1.369, 20.644], [0.014, 1.394, 20.508], [0.042, 4.729, 22.996], [6.014, 5.466, 21.761], [1.959, 2.459, 22.646], [6.026, 2.502, 22.593]]}, "structure_relaxed_in_r2scan": {"lattice_angstrom": [[8.005, 0.0, 0.0], [0.0, 8.005, 0.0], [2.016, -2.905, 39.433]], "species": ["Ge", "Y", "Y", "Ge", "Ge", "Ge", "Te", "Y", "Y", "Y", "Y", "Te", "Te", "Te", "Te", "Be", "Be", "Be", "Be", "Te", "Te", "Te", "Te", "Be", "Be", "Be", "Be", "Te", "Te", "Te", "Te", "Be", "Be", "Be", "Be", "Te", "Te", "Te", "Te", "Be", "Be", "Be", "Be", "Te", "Te", "Te", "Te", "Be", "Be", "Be", "Be", "Te", "Te", "Te", "Te", "Be", "Be", "Be", "Be", "Te", "Te", "Te", "Te", "Be", "Be", "Be", "Be", "Te", "Te", "Te", "Te", "Be", "Be", "Be", "Be", "Te", "Te", "Te", "Te", "Y", "Y", "Y", "Te", "Y", "Y", "Ge", "Ge", "Ge", "Y", "Ge", "Y", "Y", "Y", "Ge", "Ge", "Ge", "Ge", "Y", "Y", "Y", "Y", "Ge", "Ge", "Ge", "Ge", "Y", "Y"], "cartesian_positions_angstrom": [[0.031, 8.374, -17.705], [5.989, 2.391, -16.65], [2.0, 2.097, -16.554], [5.996, 6.132, -14.622], [3.952, 3.082, -14.8], [0.035, 3.09, -14.81], [1.993, 6.515, -14.799], [4.17, 0.291, -13.904], [7.818, 0.285, -13.902], [6.0, 3.917, -12.916], [1.999, 3.964, -12.919], [7.996, 6.071, -11.422], [4.0, 6.073, -11.424], [4.004, 1.996, -11.268], [7.997, 2.0, -11.274], [1.997, 6.008, -9.973], [5.999, 5.999, -9.972], [1.999, 1.99, -9.832], [6.001, 2.006, -9.824], [1.998, 7.976, -8.48], [1.997, 4.025, -8.483], [6.002, 7.978, -8.484], [6.002, 4.029, -8.474], [4.002, 7.995, -7.08], [-0.003, 7.993, -7.079], [3.999, 4.011, -7.074], [8.004, 4.011, -7.073], [4.001, 6.004, -5.646], [4.001, 2.0, -5.66], [0.0, 6.003, -5.645], [0.0, 1.999, -5.659], [6.004, 2.001, -4.245], [6.004, 6.004, -4.245], [2.001, 2.001, -4.245], [2.001, 6.004, -4.245], [6.004, 4.002, -2.83], [6.004, 8.005, -2.83], [2.001, 4.002, -2.83], [2.001, 8.005, -2.83], [0.0, 0.0, -1.415], [0.0, 4.002, -1.415], [4.002, 0.0, -1.415], [4.002, 4.002, -1.415], [0.0, 2.001, 0.0], [0.0, 6.004, 0.0], [4.002, 2.001, 0.0], [4.002, 6.004, 0.0], [2.001, 6.004, 1.415], [2.001, 2.001, 1.415], [6.004, 6.004, 1.415], [6.004, 2.001, 1.415], [2.001, 8.005, 2.83], [2.001, 4.002, 2.83], [6.004, 8.005, 2.83], [6.004, 4.002, 2.83], [4.002, 4.002, 4.245], [4.002, 0.0, 4.245], [8.005, 4.002, 4.245], [8.005, 0.0, 4.245], [4.006, 6.0, 5.651], [4.0, 2.002, 5.666], [-0.005, 6.001, 5.648], [0.001, 2.002, 5.666], [1.998, 6.004, 7.041], [6.002, 1.997, 7.074], [6.004, 5.999, 7.066], [2.0, 1.994, 7.087], [6.003, 7.995, 8.475], [1.997, 4.031, 8.47], [2.0, 7.968, 8.474], [6.003, 4.001, 8.497], [4.0, -0.02, 9.865], [-0.0, -0.016, 9.866], [3.985, 4.005, 9.893], [0.011, 3.978, 9.902], [3.959, 1.971, 11.265], [0.053, 1.947, 11.3], [7.916, 6.028, 11.399], [4.078, 6.035, 11.412], [1.987, 4.154, 12.536], [6.002, 3.659, 12.782], [2.114, 1.376, 13.935], [5.932, 1.072, 14.463], [7.827, 6.393, 14.566], [4.164, 6.397, 14.588], [3.824, 3.58, 14.772], [0.204, 3.543, 14.763], [1.985, 7.485, 15.981], [6.008, 4.177, 16.715], [6.002, 7.067, 16.724], [2.012, 4.398, 16.754], [7.938, 1.26, 17.083], [4.057, 1.231, 17.147], [4.005, 6.156, 17.888], [0.028, 6.21, 17.81], [1.993, 2.387, 18.998], [6.019, 2.387, 19.049], [2.014, 7.433, 19.538], [6.006, 7.398, 19.655], [3.992, 4.269, 20.033], [0.042, 4.336, 19.983], [4.005, 1.325, 20.652], [0.005, 1.389, 20.536], [0.023, 4.72, 23.006], [5.99, 5.429, 21.748], [1.988, 2.498, 22.626], [6.045, 2.496, 22.623]]}}, {"contact_face": "(110)", "contact_strains_percent": [4.0, 1.2], "area_angstrom2": 96.1, "formula": "Be48Ge24Te54Y32", "electron_barrier_eV": 0.76, "hole_barrier_eV": 1.65, "interface_energy_J_per_m2": 0.0, "rough_electron_barriers_at_the_semiconductors_upper_and_lower_faces_from_the_field_in_its_middle_eV": [0.9, 0.63], "k_mesh": [4, 2, 1], "largest_force_eV_per_angstrom": 0.082, "relaxation_settled": true, "thickest_mixed_layer_angstrom": 0.0, "contact_atoms": 56, "contact_atoms_over_3.6_angstrom_from_the_semiconductors": 40, "structure_from_the_learned_potential": {"lattice_angstrom": [[8.005, 0.0, 0.0], [0.0, 12.007, 0.0], [-2.008, 4.644, 38.96]], "species": ["Ge", "Ge", "Ge", "Ge", "Ge", "Ge", "Ge", "Ge", "Y", "Y", "Y", "Y", "Y", "Y", "Y", "Y", "Te", "Te", "Te", "Te", "Te", "Te", "Be", "Be", "Be", "Be", "Be", "Be", "Te", "Te", "Te", "Te", "Te", "Te", "Be", "Be", "Be", "Be", "Be", "Be", "Te", "Te", "Te", "Te", "Te", "Te", "Be", "Be", "Be", "Be", "Be", "Be", "Te", "Te", "Te", "Te", "Te", "Te", "Be", "Be", "Be", "Be", "Be", "Be", "Te", "Te", "Te", "Te", "Te", "Te", "Be", "Be", "Be", "Be", "Be", "Be", "Te", "Te", "Te", "Te", "Te", "Te", "Be", "Be", "Be", "Be", "Be", "Be", "Te", "Te", "Te", "Te", "Te", "Te", "Be", "Be", "Be", "Be", "Be", "Be", "Te", "Te", "Te", "Te", "Te", "Te", "Be", "Be", "Be", "Be", "Be", "Be", "Te", "Te", "Te", "Te", "Te", "Te", "Y", "Y", "Y", "Y", "Y", "Y", "Y", "Y", "Ge", "Ge", "Ge", "Ge", "Ge", "Ge", "Ge", "Ge", "Y", "Y", "Y", "Y", "Y", "Y", "Y", "Y", "Ge", "Ge", "Ge", "Ge", "Ge", "Ge", "Ge", "Ge", "Y", "Y", "Y", "Y", "Y", "Y", "Y", "Y"], "cartesian_positions_angstrom": [[6.006, 8.51, -15.958], [2.004, 8.511, -15.958], [6.009, 2.608, -15.588], [2.007, 2.608, -15.588], [8.007, 0.8, -15.141], [4.004, 0.8, -15.141], [4.003, 6.853, -15.046], [8.006, 6.853, -15.046], [8.005, 9.979, -14.527], [4.003, 9.979, -14.527], [4.012, 3.969, -13.88], [8.014, 3.969, -13.88], [2.0, 0.499, -12.958], [6.002, 0.499, -12.958], [6.0, 7.544, -12.924], [1.997, 7.544, -12.924], [0.014, 10.018, -11.515], [4.016, 10.018, -11.515], [4.001, 2.16, -11.302], [8.004, 2.16, -11.302], [3.997, 5.848, -11.293], [7.999, 5.848, -11.293], [2.01, 10.007, -9.952], [6.013, 10.007, -9.952], [2.0, 2.021, -9.836], [6.003, 2.021, -9.835], [1.996, 5.984, -9.832], [5.998, 5.985, -9.832], [6.009, 11.989, -8.529], [2.006, 11.99, -8.529], [6.008, 8.024, -8.528], [2.006, 8.024, -8.528], [2.002, 4.0, -8.44], [6.004, 4.0, -8.441], [8.008, 11.996, -7.075], [4.006, 11.996, -7.076], [8.007, 8.019, -7.078], [4.005, 8.019, -7.078], [4.003, 4.002, -7.032], [8.004, 4.003, -7.032], [4.003, 1.987, -5.674], [4.003, 6.017, -5.675], [4.004, 10.006, -5.681], [0.001, 1.987, -5.674], [0.001, 6.017, -5.675], [0.001, 10.005, -5.681], [6.004, 10.006, -4.245], [6.004, 2.001, -4.245], [6.004, 6.004, -4.245], [2.001, 10.006, -4.245], [2.001, 2.001, -4.245], [2.001, 6.004, -4.245], [6.004, 12.007, -2.83], [6.004, 4.002, -2.83], [6.004, 8.005, -2.83], [2.001, 12.007, -2.83], [2.001, 4.002, -2.83], [2.001, 8.005, -2.83], [0.0, 8.005, -1.415], [0.0, 0.0, -1.415], [0.0, 4.002, -1.415], [4.002, 8.005, -1.415], [4.002, 0.0, -1.415], [4.002, 4.002, -1.415], [0.0, 10.006, 0.0], [0.0, 2.001, 0.0], [0.0, 6.004, 0.0], [4.002, 10.006, 0.0], [4.002, 2.001, 0.0], [4.002, 6.004, 0.0], [2.001, 6.004, 1.415], [2.001, 10.006, 1.415], [2.001, 2.001, 1.415], [6.004, 6.004, 1.415], [6.004, 10.006, 1.415], [6.004, 2.001, 1.415], [2.001, 8.005, 2.83], [2.001, 12.007, 2.83], [2.001, 4.002, 2.83], [6.004, 8.005, 2.83], [6.004, 12.007, 2.83], [6.004, 4.002, 2.83], [4.002, 4.002, 4.245], [4.002, 8.005, 4.245], [4.002, 0.0, 4.245], [8.005, 4.002, 4.245], [8.005, 8.005, 4.245], [8.005, 0.0, 4.245], [4.002, 5.993, 5.668], [3.999, 10.001, 5.684], [4.004, 2.015, 5.659], [-0.001, 5.993, 5.668], [-0.001, 10.001, 5.683], [8.003, 2.015, 5.658], [6.003, 2.033, 7.051], [2.0, 2.034, 7.048], [6.002, 5.985, 7.065], [2.0, 5.984, 7.064], [1.998, 9.999, 7.089], [6.0, 9.998, 7.086], [1.999, 0.051, 8.457], [6.0, 0.048, 8.457], [5.999, 7.957, 8.499], [1.997, 7.956, 8.498], [2.002, 4.003, 8.527], [6.004, 4.004, 8.527], [-0.004, 0.053, 9.822], [3.999, 0.053, 9.823], [3.996, 7.968, 9.881], [7.999, 7.968, 9.881], [4.002, 4.013, 9.948], [0.0, 4.013, 9.948], [4.003, 10.052, 11.169], [0.0, 10.052, 11.169], [-0.004, 2.009, 11.418], [3.998, 2.009, 11.418], [7.998, 5.955, 11.464], [3.996, 5.955, 11.464], [5.998, 3.894, 12.959], [1.996, 3.894, 12.959], [2.0, 9.685, 13.372], [6.002, 9.685, 13.372], [0.003, 0.763, 14.261], [4.005, 0.763, 14.261], [-0.004, 6.827, 14.426], [3.999, 6.827, 14.426], [8.003, 3.974, 15.201], [4.0, 3.974, 15.201], [4.001, 9.936, 15.411], [8.004, 9.936, 15.411], [6.004, 2.195, 15.842], [2.001, 2.195, 15.842], [1.998, 8.167, 16.084], [6.0, 8.167, 16.084], [6.002, 11.339, 17.065], [6.002, 5.315, 17.028], [2.0, 11.339, 17.065], [1.999, 5.315, 17.028], [4.001, 8.447, 18.233], [4.003, 2.453, 18.064], [-0.002, 8.447, 18.233], [0.0, 2.453, 18.064], [4.0, 5.592, 19.265], [4.001, 11.566, 19.233], [-0.002, 5.592, 19.265], [-0.002, 11.566, 19.233], [6.002, 3.831, 19.828], [6.002, 9.836, 19.979], [1.999, 3.831, 19.828], [2.0, 9.836, 19.979], [6.001, 0.946, 20.915], [6.002, 6.982, 21.088], [1.998, 0.946, 20.915], [1.999, 6.982, 21.088], [4.0, 10.081, 22.206], [4.0, 4.102, 22.013], [-0.003, 10.081, 22.206], [-0.002, 4.102, 22.013]]}, "structure_relaxed_in_r2scan": {"lattice_angstrom": [[8.005, 0.0, 0.0], [0.0, 12.007, 0.0], [-2.003, 4.66, 38.913]], "species": ["Ge", "Ge", "Ge", "Ge", "Ge", "Ge", "Ge", "Ge", "Y", "Y", "Y", "Y", "Y", "Y", "Y", "Y", "Te", "Te", "Te", "Te", "Te", "Te", "Be", "Be", "Be", "Be", "Be", "Be", "Te", "Te", "Te", "Te", "Te", "Te", "Be", "Be", "Be", "Be", "Be", "Be", "Te", "Te", "Te", "Te", "Te", "Te", "Be", "Be", "Be", "Be", "Be", "Be", "Te", "Te", "Te", "Te", "Te", "Te", "Be", "Be", "Be", "Be", "Be", "Be", "Te", "Te", "Te", "Te", "Te", "Te", "Be", "Be", "Be", "Be", "Be", "Be", "Te", "Te", "Te", "Te", "Te", "Te", "Be", "Be", "Be", "Be", "Be", "Be", "Te", "Te", "Te", "Te", "Te", "Te", "Be", "Be", "Be", "Be", "Be", "Be", "Te", "Te", "Te", "Te", "Te", "Te", "Be", "Be", "Be", "Be", "Be", "Be", "Te", "Te", "Te", "Te", "Te", "Te", "Y", "Y", "Y", "Y", "Y", "Y", "Y", "Y", "Ge", "Ge", "Ge", "Ge", "Ge", "Ge", "Ge", "Ge", "Y", "Y", "Y", "Y", "Y", "Y", "Y", "Y", "Ge", "Ge", "Ge", "Ge", "Ge", "Ge", "Ge", "Ge", "Y", "Y", "Y", "Y", "Y", "Y", "Y", "Y"], "cartesian_positions_angstrom": [[6.004, 8.554, -15.963], [2.002, 8.554, -15.963], [6.003, 2.651, -15.581], [2.0, 2.651, -15.581], [8.005, 0.76, -15.17], [4.003, 0.76, -15.17], [4.003, 6.876, -15.039], [8.005, 6.876, -15.039], [8.006, 9.989, -14.532], [4.004, 9.989, -14.532], [4.0, 3.967, -13.916], [8.002, 3.967, -13.916], [2.002, 0.459, -13.014], [6.005, 0.459, -13.014], [6.005, 7.6, -12.95], [2.002, 7.6, -12.95], [0.005, 10.015, -11.51], [4.007, 10.015, -11.51], [4.005, 2.13, -11.318], [8.007, 2.13, -11.318], [4.005, 5.875, -11.303], [8.007, 5.875, -11.303], [2.006, 10.001, -9.967], [6.008, 10.001, -9.967], [2.004, 2.012, -9.878], [6.006, 2.012, -9.878], [2.003, 5.993, -9.863], [6.006, 5.992, -9.863], [6.005, 11.991, -8.513], [2.003, 11.99, -8.512], [6.005, 8.023, -8.503], [2.003, 8.024, -8.502], [2.001, 3.999, -8.451], [6.004, 3.999, -8.45], [8.006, 11.998, -7.082], [4.004, 11.998, -7.082], [8.006, 8.016, -7.078], [4.004, 8.016, -7.078], [4.002, 4.0, -7.051], [8.005, 4.0, -7.051], [4.003, 1.991, -5.656], [4.003, 6.012, -5.658], [4.003, 10.008, -5.658], [0.0, 1.991, -5.656], [0.0, 6.012, -5.658], [0.0, 10.008, -5.658], [6.004, 10.006, -4.245], [6.004, 2.001, -4.245], [6.004, 6.004, -4.245], [2.001, 10.006, -4.245], [2.001, 2.001, -4.245], [2.001, 6.004, -4.245], [6.004, 12.007, -2.83], [6.004, 4.002, -2.83], [6.004, 8.005, -2.83], [2.001, 12.007, -2.83], [2.001, 4.002, -2.83], [2.001, 8.005, -2.83], [0.0, 8.005, -1.415], [0.0, 0.0, -1.415], [0.0, 4.002, -1.415], [4.002, 8.005, -1.415], [4.002, 0.0, -1.415], [4.002, 4.002, -1.415], [0.0, 10.006, 0.0], [0.0, 2.001, 0.0], [0.0, 6.004, 0.0], [4.002, 10.006, 0.0], [4.002, 2.001, 0.0], [4.002, 6.004, 0.0], [2.001, 6.004, 1.415], [2.001, 10.006, 1.415], [2.001, 2.001, 1.415], [6.004, 6.004, 1.415], [6.004, 10.006, 1.415], [6.004, 2.001, 1.415], [2.001, 8.005, 2.83], [2.001, 12.007, 2.83], [2.001, 4.002, 2.83], [6.004, 8.005, 2.83], [6.004, 12.007, 2.83], [6.004, 4.002, 2.83], [4.002, 4.002, 4.245], [4.002, 8.005, 4.245], [4.002, 0.0, 4.245], [8.005, 4.002, 4.245], [8.005, 8.005, 4.245], [8.005, 0.0, 4.245], [4.002, 5.998, 5.654], [4.003, 10.003, 5.672], [4.002, 2.01, 5.644], [-0.0, 5.998, 5.654], [-0.0, 10.003, 5.672], [8.005, 2.01, 5.644], [6.003, 2.024, 7.056], [2.001, 2.025, 7.057], [6.003, 5.99, 7.075], [2.001, 5.989, 7.075], [2.001, 10.003, 7.104], [6.003, 10.003, 7.104], [2.0, 0.05, 8.468], [6.003, 0.05, 8.468], [6.002, 7.964, 8.503], [2.0, 7.964, 8.502], [2.001, 3.999, 8.507], [6.003, 3.999, 8.506], [-0.001, 0.059, 9.869], [4.001, 0.059, 9.869], [4.001, 7.968, 9.921], [8.004, 7.967, 9.921], [4.002, 3.996, 9.951], [-0.001, 3.996, 9.951], [4.002, 10.052, 11.184], [-0.001, 10.052, 11.184], [-0.001, 2.019, 11.429], [4.001, 2.019, 11.429], [8.002, 5.938, 11.447], [4.0, 5.938, 11.447], [6.002, 3.895, 13.019], [2.0, 3.895, 13.019], [2.0, 9.693, 13.419], [6.003, 9.693, 13.419], [-0.0, 0.72, 14.289], [4.002, 0.72, 14.289], [-0.001, 6.844, 14.422], [4.001, 6.844, 14.422], [8.002, 4.044, 15.227], [4.0, 4.044, 15.227], [4.002, 9.934, 15.411], [8.004, 9.934, 15.411], [6.003, 2.154, 15.814], [2.0, 2.154, 15.814], [1.999, 8.122, 16.111], [6.002, 8.122, 16.111], [6.003, 11.342, 17.044], [6.002, 5.329, 17.028], [2.001, 11.342, 17.044], [2.0, 5.329, 17.028], [4.001, 8.451, 18.223], [4.001, 2.429, 18.022], [-0.001, 8.451, 18.223], [-0.001, 2.429, 18.022], [4.001, 5.622, 19.258], [4.001, 11.572, 19.199], [-0.002, 5.622, 19.258], [-0.001, 11.572, 19.199], [6.002, 3.788, 19.781], [6.002, 9.853, 19.98], [2.0, 3.788, 19.781], [1.999, 9.853, 19.98], [6.003, 0.947, 20.881], [6.002, 7.014, 21.07], [2.0, 0.947, 20.881], [2.0, 7.014, 21.07], [4.001, 10.106, 22.182], [4.001, 4.088, 21.946], [-0.001, 10.106, 22.182], [-0.001, 4.088, 21.946]]}}, {"contact_face": "(010)", "contact_strains_percent": [1.2, -6.6], "area_angstrom2": 64.1, "formula": "Be32Ge24Te36Y24", "electron_barrier_eV": 2.16, "hole_barrier_eV": 0.25, "interface_energy_J_per_m2": -0.33, "rough_electron_barriers_at_the_semiconductors_upper_and_lower_faces_from_the_field_in_its_middle_eV": [2.33, 1.98], "k_mesh": [4, 4, 1], "largest_force_eV_per_angstrom": 0.035, "relaxation_settled": true, "thickest_mixed_layer_angstrom": 0.0, "contact_atoms": 48, "contact_atoms_over_3.6_angstrom_from_the_semiconductors": 40, "structure_from_the_learned_potential": {"lattice_angstrom": [[8.005, 0.0, 0.0], [0.0, 8.005, 0.0], [-4.018, -2.002, 41.663]], "species": ["Y", "Y", "Y", "Y", "Ge", "Ge", "Ge", "Ge", "Ge", "Ge", "Ge", "Ge", "Y", "Y", "Y", "Y", "Te", "Te", "Te", "Te", "Be", "Be", "Be", "Be", "Te", "Te", "Te", "Te", "Be", "Be", "Be", "Be", "Te", "Te", "Te", "Te", "Be", "Be", "Be", "Be", "Te", "Te", "Te", "Te", "Be", "Be", "Be", "Be", "Te", "Te", "Te", "Te", "Be", "Be", "Be", "Be", "Te", "Te", "Te", "Te", "Be", "Be", "Be", "Be", "Te", "Te", "Te", "Te", "Be", "Be", "Be", "Be", "Te", "Te", "Te", "Te", "Be", "Be", "Be", "Be", "Te", "Te", "Te", "Te", "Y", "Y", "Y", "Y", "Ge", "Ge", "Ge", "Ge", "Ge", "Ge", "Ge", "Ge", "Y", "Y", "Y", "Y", "Y", "Y", "Y", "Y", "Ge", "Ge", "Ge", "Ge", "Ge", "Ge", "Ge", "Ge", "Y", "Y", "Y", "Y"], "cartesian_positions_angstrom": [[2.012, 4.001, -16.926], [6.015, 4.001, -16.926], [6.015, 8.003, -16.926], [2.012, 8.003, -16.926], [8.014, 6.002, -16.262], [4.012, 2.0, -16.261], [4.012, 6.002, -16.261], [8.014, 2.0, -16.26], [2.013, 6.004, -14.578], [6.015, 6.004, -14.578], [6.015, 2.001, -14.578], [2.013, 2.001, -14.578], [8.018, 8.005, -13.656], [8.018, 4.003, -13.656], [4.016, 8.005, -13.656], [4.016, 4.003, -13.656], [8.008, 6.006, -11.311], [8.009, 2.003, -11.311], [4.007, 6.006, -11.311], [4.006, 2.003, -11.31], [6.007, 6.006, -9.916], [2.004, 6.006, -9.918], [6.007, 2.004, -9.916], [2.004, 2.004, -9.916], [2.005, 4.005, -8.489], [6.006, 8.006, -8.49], [2.005, 8.005, -8.49], [6.006, 4.004, -8.488], [8.007, 4.004, -7.076], [8.007, 0.002, -7.077], [4.004, 4.004, -7.075], [4.004, 0.002, -7.076], [4.003, 6.005, -5.657], [4.004, 2.001, -5.656], [0.001, 6.005, -5.658], [0.001, 2.001, -5.657], [6.004, 2.001, -4.245], [6.004, 6.004, -4.245], [2.001, 2.001, -4.245], [2.001, 6.004, -4.245], [6.004, 4.002, -2.83], [6.004, 8.005, -2.83], [2.001, 4.002, -2.83], [2.001, 8.005, -2.83], [0.0, 0.0, -1.415], [0.0, 4.002, -1.415], [4.002, 0.0, -1.415], [4.002, 4.002, -1.415], [0.0, 2.001, 0.0], [0.0, 6.004, 0.0], [4.002, 2.001, 0.0], [4.002, 6.004, 0.0], [2.001, 6.004, 1.415], [2.001, 2.001, 1.415], [6.004, 6.004, 1.415], [6.004, 2.001, 1.415], [2.001, 8.005, 2.83], [2.001, 4.002, 2.83], [6.004, 8.005, 2.83], [6.004, 4.002, 2.83], [4.002, 4.002, 4.245], [4.002, 0.0, 4.245], [8.005, 4.002, 4.245], [8.005, 0.0, 4.245], [3.998, 6.002, 5.655], [3.998, 2.001, 5.655], [0.001, 6.002, 5.654], [0.002, 2.001, 5.654], [6.001, 1.999, 7.075], [1.998, 2.0, 7.081], [6.001, 6.003, 7.076], [1.998, 6.003, 7.081], [5.999, 4.0, 8.483], [6.0, -0.002, 8.486], [1.998, 4.0, 8.489], [1.998, 8.002, 8.491], [7.998, 3.999, 9.921], [3.999, -0.004, 9.923], [3.999, 3.999, 9.922], [7.999, -0.004, 9.923], [3.996, 1.996, 11.312], [8.0, 5.998, 11.311], [8.0, 1.997, 11.311], [3.996, 5.998, 11.312], [5.999, 2.0, 13.655], [1.996, 6.002, 13.655], [1.996, 2.0, 13.655], [5.999, 6.002, 13.655], [3.997, 4.0, 14.59], [3.997, -0.002, 14.59], [8.0, -0.002, 14.59], [8.0, 4.0, 14.59], [5.999, 0.0, 16.277], [5.999, 4.003, 16.277], [1.997, 4.003, 16.277], [1.997, 0.0, 16.277], [-0.003, 6.003, 16.916], [4.0, 6.003, 16.916], [4.0, 2.001, 16.917], [-0.003, 2.001, 16.916], [5.999, 4.0, 19.301], [5.999, -0.002, 19.301], [1.997, 4.0, 19.301], [1.997, -0.002, 19.301], [3.996, 1.999, 19.936], [3.996, 6.001, 19.936], [7.999, 1.999, 19.936], [7.999, 6.001, 19.936], [5.998, 2.001, 21.732], [5.998, 6.003, 21.732], [1.996, 2.001, 21.732], [1.996, 6.003, 21.732], [3.998, -0.001, 22.367], [3.998, 4.001, 22.367], [-0.004, -0.001, 22.367], [-0.004, 4.001, 22.367]]}, "structure_relaxed_in_r2scan": {"lattice_angstrom": [[8.005, 0.0, 0.0], [0.0, 8.005, 0.0], [-4.017, -2.004, 41.684]], "species": ["Y", "Y", "Y", "Y", "Ge", "Ge", "Ge", "Ge", "Ge", "Ge", "Ge", "Ge", "Y", "Y", "Y", "Y", "Te", "Te", "Te", "Te", "Be", "Be", "Be", "Be", "Te", "Te", "Te", "Te", "Be", "Be", "Be", "Be", "Te", "Te", "Te", "Te", "Be", "Be", "Be", "Be", "Te", "Te", "Te", "Te", "Be", "Be", "Be", "Be", "Te", "Te", "Te", "Te", "Be", "Be", "Be", "Be", "Te", "Te", "Te", "Te", "Be", "Be", "Be", "Be", "Te", "Te", "Te", "Te", "Be", "Be", "Be", "Be", "Te", "Te", "Te", "Te", "Be", "Be", "Be", "Be", "Te", "Te", "Te", "Te", "Y", "Y", "Y", "Y", "Ge", "Ge", "Ge", "Ge", "Ge", "Ge", "Ge", "Ge", "Y", "Y", "Y", "Y", "Y", "Y", "Y", "Y", "Ge", "Ge", "Ge", "Ge", "Ge", "Ge", "Ge", "Ge", "Y", "Y", "Y", "Y"], "cartesian_positions_angstrom": [[2.011, 4.003, -16.95], [6.014, 4.003, -16.95], [6.014, 8.005, -16.95], [2.011, 8.005, -16.95], [8.015, 6.004, -16.247], [4.013, 2.001, -16.247], [4.013, 6.004, -16.247], [8.015, 2.001, -16.247], [2.011, 6.004, -14.578], [6.013, 6.004, -14.578], [6.013, 2.002, -14.578], [2.011, 2.002, -14.578], [8.015, 8.005, -13.644], [8.015, 4.003, -13.644], [4.012, 8.005, -13.644], [4.012, 4.003, -13.644], [8.009, 6.005, -11.317], [8.009, 2.002, -11.317], [4.006, 6.005, -11.317], [4.007, 2.002, -11.318], [6.007, 6.005, -9.906], [2.005, 6.005, -9.904], [6.007, 2.002, -9.906], [2.005, 2.002, -9.906], [2.003, 4.002, -8.498], [6.007, 8.006, -8.498], [2.003, 8.007, -8.498], [6.007, 4.003, -8.498], [8.007, 4.004, -7.076], [8.007, 0.0, -7.076], [4.005, 4.003, -7.077], [4.005, 0.0, -7.077], [4.003, 6.004, -5.665], [4.003, 2.002, -5.666], [0.0, 6.004, -5.664], [0.001, 2.002, -5.666], [6.004, 2.001, -4.245], [6.004, 6.004, -4.245], [2.001, 2.001, -4.245], [2.001, 6.004, -4.245], [6.004, 4.002, -2.83], [6.004, 8.005, -2.83], [2.001, 4.002, -2.83], [2.001, 8.005, -2.83], [0.0, 0.0, -1.415], [0.0, 4.002, -1.415], [4.002, 0.0, -1.415], [4.002, 4.002, -1.415], [0.0, 2.001, 0.0], [0.0, 6.004, 0.0], [4.002, 2.001, 0.0], [4.002, 6.004, 0.0], [2.001, 6.004, 1.415], [2.001, 2.001, 1.415], [6.004, 6.004, 1.415], [6.004, 2.001, 1.415], [2.001, 8.005, 2.83], [2.001, 4.002, 2.83], [6.004, 8.005, 2.83], [6.004, 4.002, 2.83], [4.002, 4.002, 4.245], [4.002, 0.0, 4.245], [8.005, 4.002, 4.245], [8.005, 0.0, 4.245], [4.0, 6.004, 5.659], [4.001, 2.001, 5.659], [-0.0, 6.003, 5.659], [-0.0, 2.001, 5.659], [6.002, 2.0, 7.076], [2.0, 2.0, 7.077], [6.002, 6.002, 7.076], [2.0, 6.002, 7.078], [6.002, 4.001, 8.492], [6.002, -0.002, 8.49], [1.999, 4.001, 8.493], [1.999, 8.003, 8.492], [8.002, 4.0, 9.906], [4.001, -0.002, 9.905], [4.0, 4.0, 9.906], [8.002, -0.002, 9.905], [4.0, 1.998, 11.312], [8.002, 6.002, 11.312], [8.002, 1.998, 11.312], [4.0, 6.001, 11.312], [6.001, 2.0, 13.642], [1.998, 6.002, 13.642], [1.998, 2.0, 13.643], [6.001, 6.002, 13.642], [4.0, 4.001, 14.6], [4.0, -0.002, 14.6], [8.002, -0.002, 14.6], [8.002, 4.0, 14.6], [6.0, -0.002, 16.284], [6.0, 4.001, 16.284], [1.998, 4.001, 16.284], [1.998, -0.002, 16.284], [-0.003, 6.002, 16.916], [3.999, 6.002, 16.916], [3.999, 1.999, 16.916], [-0.003, 1.999, 16.916], [6.0, 4.001, 19.338], [6.0, -0.002, 19.338], [1.997, 4.001, 19.338], [1.997, -0.002, 19.338], [3.999, 2.0, 19.894], [3.999, 6.002, 19.894], [8.001, 2.0, 19.894], [8.001, 6.002, 19.894], [5.999, 1.999, 21.785], [5.999, 6.002, 21.785], [1.996, 1.999, 21.785], [1.996, 6.001, 21.785], [3.998, -0.002, 22.369], [3.998, 4.0, 22.369], [-0.005, -0.002, 22.369], [-0.005, 4.0, 22.369]]}}, {"contact_face": "(021)", "contact_strains_percent": [-1.6, -5.0], "area_angstrom2": 80.1, "formula": "Be40Ge24Te46Y31", "electron_barrier_eV": 1.3, "hole_barrier_eV": 1.1, "interface_energy_J_per_m2": -0.12, "rough_electron_barriers_at_the_semiconductors_upper_and_lower_faces_from_the_field_in_its_middle_eV": [1.44, 1.17], "k_mesh": [4, 4, 1], "largest_force_eV_per_angstrom": 0.064, "relaxation_settled": true, "thickest_mixed_layer_angstrom": 0.9, "contact_atoms": 55, "contact_atoms_over_3.6_angstrom_from_the_semiconductors": 40, "structure_from_the_learned_potential": {"lattice_angstrom": [[4.002, 8.005, 0.0], [-8.005, 4.002, 0.0], [-0.887, 4.628, 41.079]], "species": ["Ge", "Ge", "Ge", "Ge", "Ge", "Ge", "Y", "Y", "Y", "Y", "Y", "Y", "Te", "Te", "Y", "Te", "Te", "Te", "Te", "Be", "Be", "Be", "Be", "Be", "Te", "Te", "Te", "Te", "Te", "Be", "Be", "Be", "Be", "Be", "Te", "Te", "Te", "Te", "Te", "Be", "Be", "Be", "Be", "Be", "Te", "Te", "Te", "Te", "Te", "Be", "Be", "Be", "Be", "Be", "Te", "Te", "Te", "Te", "Te", "Be", "Be", "Be", "Be", "Be", "Te", "Te", "Te", "Te", "Te", "Be", "Be", "Be", "Be", "Be", "Te", "Te", "Te", "Te", "Te", "Be", "Be", "Be", "Be", "Be", "Te", "Te", "Te", "Te", "Te", "Be", "Be", "Be", "Be", "Be", "Te", "Te", "Te", "Te", "Te", "Y", "Y", "Y", "Y", "Y", "Y", "Ge", "Ge", "Ge", "Ge", "Ge", "Ge", "Y", "Y", "Y", "Y", "Y", "Y", "Ge", "Ge", "Ge", "Ge", "Ge", "Ge", "Y", "Y", "Y", "Y", "Y", "Y", "Ge", "Ge", "Ge", "Ge", "Ge", "Ge", "Y", "Y", "Y", "Y", "Y", "Y"], "cartesian_positions_angstrom": [[-5.299, 4.069, -16.191], [2.862, 6.608, -15.958], [-1.196, 5.304, -15.903], [-1.926, 1.02, -15.69], [-6.078, 6.398, -15.373], [-2.007, 7.684, -15.29], [-0.411, 9.898, -14.604], [-3.524, 5.25, -14.16], [0.65, 6.669, -14.122], [-4.49, 8.468, -14.109], [-0.61, 3.128, -14.072], [-7.517, 3.972, -13.924], [1.499, 9.061, -12.369], [-4.976, 3.426, -12.163], [-1.542, 8.541, -11.384], [-4.263, 10.1, -11.448], [-3.859, 6.541, -11.398], [-0.154, 5.714, -11.362], [0.405, 2.121, -11.255], [-6.816, 3.89, -10.774], [-1.734, 1.833, -10.055], [1.848, 5.981, -9.898], [-2.042, 5.91, -9.846], [-5.727, 6.237, -9.779], [-2.055, 3.852, -8.608], [1.996, 7.986, -8.521], [-1.941, 7.962, -8.455], [-6.015, 4.126, -8.498], [2.027, 4.118, -8.389], [-3.977, 3.937, -7.115], [-0.052, 3.989, -7.088], [-0.006, 0.035, -7.077], [0.031, 7.999, -7.047], [-3.965, 8.037, -7.032], [-0.001, 9.995, -5.663], [-3.995, 5.977, -5.697], [-3.978, 10.036, -5.659], [-0.018, 2.012, -5.663], [-0.008, 5.989, -5.668], [2.001, 6.004, -4.245], [-2.001, 2.001, -4.245], [-2.001, 6.004, -4.245], [-2.001, 10.006, -4.245], [-6.004, 6.004, -4.245], [2.001, 8.005, -2.83], [-2.001, 4.002, -2.83], [-2.001, 8.005, -2.83], [-6.004, 4.002, -2.83], [-6.004, 8.005, -2.83], [-4.002, 8.005, -1.415], [0.0, 0.0, -1.415], [0.0, 4.002, -1.415], [0.0, 8.005, -1.415], [-4.002, 4.002, -1.415], [-4.002, 10.006, 0.0], [0.0, 2.001, 0.0], [0.0, 6.004, 0.0], [0.0, 10.006, 0.0], [-4.002, 6.004, 0.0], [-2.001, 6.004, 1.415], [-2.001, 10.006, 1.415], [-6.004, 6.004, 1.415], [2.001, 6.004, 1.415], [-2.001, 2.001, 1.415], [-2.001, 8.005, 2.83], [-6.004, 4.002, 2.83], [-6.004, 8.005, 2.83], [2.001, 8.005, 2.83], [-2.001, 4.002, 2.83], [0.0, 4.002, 4.245], [0.0, 8.005, 4.245], [-4.002, 4.002, 4.245], [-4.002, 8.005, 4.245], [4.002, 8.005, 4.245], [-0.004, 6.004, 5.67], [0.012, 10.005, 5.65], [-3.998, 5.999, 5.683], [-4.019, 10.011, 5.665], [0.001, 1.993, 5.666], [-1.995, 10.022, 7.023], [-2.001, 1.98, 7.068], [-6.01, 5.993, 7.078], [1.984, 6.023, 7.087], [-1.99, 5.998, 7.092], [-1.987, 8.054, 8.458], [-6.0, 3.972, 8.49], [1.98, 4.004, 8.487], [-1.987, 3.957, 8.507], [1.996, 8.016, 8.539], [-3.99, 8.057, 9.818], [-3.999, 3.994, 9.878], [-3.978, 11.943, 9.925], [-0.036, 8.063, 9.911], [0.006, 3.954, 9.924], [-3.956, 6.069, 11.224], [-0.208, 6.01, 11.29], [-4.176, 9.935, 11.355], [0.222, 1.894, 11.409], [-3.946, 2.076, 11.475], [-6.509, 3.358, 13.444], [-2.49, 4.662, 13.467], [-1.492, 8.122, 13.476], [-5.566, 6.822, 13.624], [1.555, 6.02, 13.652], [-1.605, 1.464, 13.731], [-0.013, 3.646, 14.931], [-3.915, 8.906, 14.955], [-4.039, 2.265, 15.026], [-4.756, 4.7, 15.343], [3.335, 7.354, 15.444], [-0.794, 6.038, 15.446], [-7.236, 5.484, 16.856], [-3.268, 6.78, 16.858], [0.762, 8.12, 16.839], [-2.186, 10.265, 16.996], [-2.217, 3.591, 16.978], [1.838, 4.918, 16.996], [-0.673, 5.722, 18.373], [3.33, 7.064, 18.391], [-4.69, 4.401, 18.412], [-1.466, 8.1, 18.832], [-1.465, 1.441, 18.821], [-5.471, 6.782, 18.867], [0.03, 3.585, 20.222], [-3.953, 8.928, 20.225], [-3.966, 2.248, 20.223], [-6.903, 4.375, 20.343], [-2.886, 5.701, 20.328], [1.115, 7.036, 20.326], [-1.373, 7.867, 21.696], [-1.403, 1.171, 21.72], [-5.382, 6.515, 21.723], [-2.186, 10.244, 22.169], [-2.178, 3.544, 22.162], [1.833, 4.906, 22.207], [-0.671, 5.703, 23.517], [3.332, 7.074, 23.588], [-4.673, 4.345, 23.563], [0.38, 2.443, 23.675], [-3.562, 7.851, 23.672], [0.387, 9.161, 23.726]]}, "structure_relaxed_in_r2scan": {"lattice_angstrom": [[4.002, 8.005, 0.0], [-8.005, 4.002, 0.0], [-0.867, 4.618, 41.128]], "species": ["Ge", "Ge", "Ge", "Ge", "Ge", "Ge", "Y", "Y", "Y", "Y", "Y", "Y", "Te", "Te", "Y", "Te", "Te", "Te", "Te", "Be", "Be", "Be", "Be", "Be", "Te", "Te", "Te", "Te", "Te", "Be", "Be", "Be", "Be", "Be", "Te", "Te", "Te", "Te", "Te", "Be", "Be", "Be", "Be", "Be", "Te", "Te", "Te", "Te", "Te", "Be", "Be", "Be", "Be", "Be", "Te", "Te", "Te", "Te", "Te", "Be", "Be", "Be", "Be", "Be", "Te", "Te", "Te", "Te", "Te", "Be", "Be", "Be", "Be", "Be", "Te", "Te", "Te", "Te", "Te", "Be", "Be", "Be", "Be", "Be", "Te", "Te", "Te", "Te", "Te", "Be", "Be", "Be", "Be", "Be", "Te", "Te", "Te", "Te", "Te", "Y", "Y", "Y", "Y", "Y", "Y", "Ge", "Ge", "Ge", "Ge", "Ge", "Ge", "Y", "Y", "Y", "Y", "Y", "Y", "Ge", "Ge", "Ge", "Ge", "Ge", "Ge", "Y", "Y", "Y", "Y", "Y", "Y", "Ge", "Ge", "Ge", "Ge", "Ge", "Ge", "Y", "Y", "Y", "Y", "Y", "Y"], "cartesian_positions_angstrom": [[-5.304, 4.074, -16.21], [2.841, 6.597, -15.974], [-1.204, 5.25, -15.894], [-1.93, 1.014, -15.67], [-6.086, 6.386, -15.379], [-2.015, 7.684, -15.271], [-0.41, 9.886, -14.631], [-3.521, 5.253, -14.164], [0.627, 6.668, -14.152], [-4.513, 8.466, -14.147], [-0.604, 3.106, -14.096], [-7.517, 3.947, -13.991], [1.466, 9.056, -12.342], [-5.012, 3.407, -12.189], [-1.572, 8.537, -11.437], [-4.27, 10.098, -11.444], [-3.856, 6.497, -11.335], [-0.138, 5.737, -11.329], [0.383, 2.108, -11.22], [-6.847, 3.877, -10.799], [-1.758, 1.84, -10.049], [1.861, 6.0, -9.904], [-2.017, 5.92, -9.83], [-5.74, 6.246, -9.766], [-2.054, 3.867, -8.584], [2.01, 7.991, -8.496], [-1.935, 7.987, -8.453], [-6.011, 4.122, -8.496], [2.032, 4.131, -8.38], [-3.985, 3.949, -7.11], [-0.043, 3.99, -7.091], [0.008, 0.04, -7.08], [0.03, 8.0, -7.054], [-3.956, 8.041, -7.039], [-0.002, 9.999, -5.651], [-3.994, 5.987, -5.682], [-3.976, 10.04, -5.648], [-0.015, 2.014, -5.651], [-0.007, 5.991, -5.658], [2.001, 6.004, -4.245], [-2.001, 2.001, -4.245], [-2.001, 6.004, -4.245], [-2.001, 10.006, -4.245], [-6.004, 6.004, -4.245], [2.001, 8.005, -2.83], [-2.001, 4.002, -2.83], [-2.001, 8.005, -2.83], [-6.004, 4.002, -2.83], [-6.004, 8.005, -2.83], [-4.002, 8.005, -1.415], [0.0, 0.0, -1.415], [0.0, 4.002, -1.415], [0.0, 8.005, -1.415], [-4.002, 4.002, -1.415], [-4.002, 10.006, 0.0], [0.0, 2.001, 0.0], [0.0, 6.004, 0.0], [0.0, 10.006, 0.0], [-4.002, 6.004, 0.0], [-2.001, 6.004, 1.415], [-2.001, 10.006, 1.415], [-6.004, 6.004, 1.415], [2.001, 6.004, 1.415], [-2.001, 2.001, 1.415], [-2.001, 8.005, 2.83], [-6.004, 4.002, 2.83], [-6.004, 8.005, 2.83], [2.001, 8.005, 2.83], [-2.001, 4.002, 2.83], [0.0, 4.002, 4.245], [0.0, 8.005, 4.245], [-4.002, 4.002, 4.245], [-4.002, 8.005, 4.245], [4.002, 8.005, 4.245], [-0.003, 6.005, 5.656], [0.006, 10.007, 5.636], [-3.999, 6.002, 5.664], [-4.013, 10.01, 5.647], [0.0, 1.997, 5.652], [-1.997, 10.018, 7.031], [-2.006, 1.989, 7.065], [-6.008, 5.998, 7.077], [1.992, 6.018, 7.079], [-1.994, 5.998, 7.088], [-1.996, 8.045, 8.442], [-6.001, 3.979, 8.467], [1.986, 4.01, 8.471], [-1.997, 3.966, 8.491], [1.991, 8.019, 8.495], [-3.99, 8.05, 9.837], [-4.012, 3.986, 9.893], [-3.996, 11.97, 9.895], [-0.027, 8.064, 9.891], [0.006, 3.965, 9.918], [-3.993, 6.053, 11.212], [-0.23, 6.027, 11.276], [-4.159, 9.975, 11.301], [0.19, 1.93, 11.365], [-3.967, 2.038, 11.434], [-6.487, 3.316, 13.473], [-2.494, 4.685, 13.509], [-1.444, 8.136, 13.586], [-5.576, 6.798, 13.656], [1.572, 6.017, 13.624], [-1.616, 1.473, 13.706], [-0.014, 3.622, 14.932], [-3.924, 8.897, 14.948], [-4.033, 2.285, 15.025], [-4.763, 4.726, 15.375], [3.313, 7.376, 15.421], [-0.78, 6.035, 15.471], [-7.246, 5.478, 16.85], [-3.255, 6.781, 16.856], [0.776, 8.106, 16.82], [-2.181, 10.26, 16.99], [-2.209, 3.577, 16.972], [1.845, 4.91, 16.978], [-0.666, 5.71, 18.399], [3.335, 7.049, 18.416], [-4.682, 4.393, 18.415], [-1.457, 8.111, 18.822], [-1.46, 1.433, 18.821], [-5.466, 6.778, 18.886], [0.029, 3.569, 20.231], [-3.942, 8.931, 20.24], [-3.962, 2.25, 20.248], [-6.902, 4.376, 20.364], [-2.883, 5.699, 20.354], [1.116, 7.033, 20.342], [-1.36, 7.864, 21.738], [-1.404, 1.156, 21.766], [-5.381, 6.495, 21.759], [-2.185, 10.26, 22.193], [-2.171, 3.548, 22.18], [1.827, 4.916, 22.187], [-0.669, 5.7, 23.558], [3.332, 7.065, 23.647], [-4.656, 4.337, 23.609], [0.386, 2.44, 23.729], [-3.559, 7.857, 23.702], [0.384, 9.157, 23.785]]}}], "notes_on_the_results": {"notes": ["in cells 1, 2, 3 and 4 the two interfaces together are rich in the semiconductor's anions, as the search could choose among a face's endings and add atoms; a real contact with fewer to draw on could have another barrier", "in 1 of its 4 cells the two crystals have mixed, so the interface isn't abrupt: the barrier there is that of the mixed layer found, and not of the contact's own crystal and face, and the interface energy includes the heat of that reaction, as far as this thin cell and short search let it go", "the search could add or remove atoms at the chemical potentials given, as if from a reservoir, and the interface energy includes what that gained; had the two crystals been their only source, with pure elements left over, the same cells would give 0.61 J/m², or less if those elements reacted in turn"]}, "run_times": ["structure search with the learned potential PET-MAD, 6 runs (107 to 158 atoms): 388 to 568 s each on 16 vCPUs (AMD EPYC, Intel Xeon).", "r²SCAN relaxation in our DFT code, 4 runs (107 to 158 atoms): 70 to 185 s each on 16 vCPUs (AMD EPYC).", "r²SCAN single point in our DFT code (107 atoms): 586 s on 16 vCPUs (Intel Xeon).", "r²SCAN single point in our DFT code, 2 runs (116 to 158 atoms): 111 to 206 s each on 16 vCPUs (AMD EPYC).", "r²SCAN single point in our DFT code (141 atoms): 169 s on 60 vCPUs (AMD EPYC)."]}